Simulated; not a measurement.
{"formula": "Ca2Cu5Ga4", "space_group": "Fmmm", "property": "relaxed structure and formation energy", "method": {"name": "r²SCAN", "program": "dft", "known_error": "On alloys and other crystals with few anions or none in our tests, it missed measured formation enthalpies by 0.05 eV per atom and volumes by 1.5% on average. Its competing phases and elements may have used any of our builds. Put on one zero, their energies agreed within 0.13 meV per atom in nine of ten, but about one magnetic run in fifty ended in another state."}, "notes": ["A learned potential took the relaxation's first steps, and DFT finished it. No distortion of lower symmetry was looked for, except any that an order of spins or orbitals brings, so the crystal may be unstable against one.", "The hull is built from a list of measured and predicted phases of these elements, in the same method. Most of those were relaxed by a learned potential and then loosely by DFT, which in a few left the potential's cell as it was.", "In our tests the cohesive energies of 22 transition metals missed by 0.4 eV per atom on average, and a compound carries its elements' errors in proportion.", "The states at the Fermi level are averaged over about 0.1 eV.", "A label such as Cu1 counts that element's sites, in the structure's order.", "The formation energy is relative to fcc Ca, fcc Cu and α-Ga.", "Our list of phases has no other structure of this formula, so none was compared."], "structure": {"cell": {"a": 5.338, "b": 9.272, "c": 15.175}, "sites": [["Ca", "8i", 0, 0, 0.3573], ["Cu", "4a", 0, 0, 0], ["Cu", "8e", 0.25, 0.25, 0], ["Cu", "8f", 0.25, 0.25, 0.25], ["Ga", "16m", 0, 0.1579, 0.1278]], "relaxed_in": "r²SCAN", "before_relaxation": {"source": "a calculated one from the Alexandria database", "space_group": "Fmmm", "cell": {"a": 5.447, "b": 9.39, "c": 15.263}, "sites": [["Ca", "8i", 0, 0, 0.3584], ["Cu", "4a", 0, 0, 0], ["Cu", "8e", 0.25, 0.25, 0], ["Cu", "8f", 0.25, 0.25, 0.25], ["Ga", "16m", 0, 0.1572, 0.1287]]}}, "values": {"formation_energy_eV_per_atom": -0.283, "energy_above_hull_meV_per_atom": 45, "cohesive_energy_eV_per_atom": 3.46, "band_gap_eV": 0.0, "states_at_fermi_level_per_eV_per_atom": 0.37, "unenhanced_sommerfeld_coefficient_mJ_per_K2_per_mol_of_atoms": 0.87, "density_g_per_cm3": 5.99, "volume_Å3_per_atom": 17.07, "magnetic_order": "none", "dimensions_of_bonding": 3, "is_polar": false, "nearest_neighbours_Å": {"Cu–Ga": 2.43, "Ca–Ga": 3.05}, "neighbours": {"Ca": "6 Ga (4 at 3.05 and 2 at 3.18 Å) and 10 Cu (4 at 3.13 and 6 at 3.44 Å)", "Cu1": "4 Ga at 2.43 Å, 4 Cu at 2.67 Å and 4 Ca at 3.44 Å [distorted icosahedron]", "Cu2": "4 Ga at 2.50 Å, 4 Cu at 2.67 Å and 4 Ca at 3.44 Å", "Cu3": "4 Ga at 2.44 Å, 2 Cu at 2.67 Å and 4 Ca at 3.13 Å", "Ga": "5 Cu (1 at 2.43, 2 at 2.44 and 2 at 2.50 Å), 3 Ga (1 at 2.93 and 2 at 3.17 Å) and 3 Ca (2 at 3.05 and 1 at 3.18 Å)"}, "lowest_mixture_of_other_formulas": [{"formula": "CaGa2", "space_group": "P6_3/mmc", "share_of_atoms": 0.545, "formation_energy_eV_per_atom": -0.601, "structure_is_from": "the Materials Project"}, {"formula": "Cu", "share_of_atoms": 0.455}], "energy_above_that_mixture_meV_per_atom": 45}, "notes_on_the_results": {"notes": ["The relaxed crystal is itself among the listed phases, one from Alexandria.", "No lower state came from starting with parallel spins."]}, "run_times": {"relaxation_and_ground_state": ["The learned potential PET-MAD, first guess at the structure, which DFT may not use (11 atoms): 15 s on 4 vCPUs (AMD EPYC).", "r²SCAN single point, 5 runs (11 atoms): from 11 s (192 k-points, light settings) to 25 s (480 k-points) on 4 vCPUs, summing to 93 s.", "r²SCAN relaxation, 2 runs (11 atoms): 13 s (245 k-points, 5 steps) and 16 s (480 k-points, 4 steps) on 16 vCPUs (AMD EPYC).", "r²SCAN single point with band energies (11 atoms, 240 k-points, bands at 195 k-points): 11 s on 16 vCPUs (AMD EPYC).", "Together these used 18 vCPU-minutes."]}}